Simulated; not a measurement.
{"formula": "Nd3S4", "space_group": "I-43d", "property": "shifts of the vibrations at Γ with pressure", "method": {"name": "harmonic modes at Γ, from force constants by perturbation theory in r²SCAN, in cells with 2% less and more volume, with the shape and atoms relaxed", "program": "Our DFT code, with our own scripts for the modes and their slopes", "known_error": "In our only test on a metal, Sb, the slope was nearly twice the measured one, while in 14 insulators without moments, half of 62 measured slopes, all under 10 cm⁻¹ per GPa, were met within 0.4."}, "notes": ["A Grüneisen parameter is −d ln ν/d ln V, and a slope is that times the frequency over the bulk modulus, both at zero pressure and 0 K.", "Under 50 cm⁻¹ neither a Grüneisen parameter nor a slope counts as a value, since a small error in the forces can change them much.", "In our tests, two codes' Grüneisen parameters differed by up to 0.15 for lines above 170 cm⁻¹, and mostly by up to 0.4 for those from 90 to 150, and none under 90 was compared. For a line near 90 cm⁻¹ that pressure softens fast, they were −5.9 and −4.4.", "In our tests on 20 non-magnetic metals in r²SCAN, 1.5 times the k-points along each axis changed the highest line's Grüneisen parameter by 3% or less in 18, and by 10 and 14% in the other two.", "The k-points can move a metal's low modes far: in our tests a denser mesh raised one by half in one metal, and made a large imaginary one real in another.", "Wavevectors q are in the reciprocal axes of the conventional cell.", "Our tests of these vibrations against measurement had no crystal with a partly filled 4f shell in the core.", "The remaining notes are on the crystal's structure and ground state.", "Nd is calculated as trivalent, with its 4f electrons held in the core, so their moment and levels are left out. Its PAW file is pslibrary's, regenerated with an added f projector that was set by agreement with VASP."], "caution": "Some of these results are doubtful; see the notes after them.", "values": {"highest_mode_slope_cm-1_per_GPa": 4.7, "highest_mode_gruneisen_parameter": 1.37, "least_gruneisen_parameter_of_modes_from_50_cm-1": 0.9, "modes": [{"frequency_cm-1": 23, "symmetry": "E", "allowed_in": "Raman", "gruneisen_parameter": null, "slope_cm-1_per_GPa": null, "kinetic_energy_and_motion": "Nd 99%"}, {"frequency_cm-1": 47, "symmetry": "T2", "allowed_in": "Raman and infrared", "gruneisen_parameter": null, "slope_cm-1_per_GPa": null, "kinetic_energy_and_motion": "Nd 91%"}, {"frequency_cm-1": 86, "symmetry": "T1", "allowed_in": "neither Raman nor infrared", "gruneisen_parameter": 2.8, "slope_cm-1_per_GPa": 2.9, "kinetic_energy_and_motion": "Nd 88%"}, {"frequency_cm-1": 89, "symmetry": "T2", "allowed_in": "Raman and infrared", "gruneisen_parameter": 3.1, "slope_cm-1_per_GPa": 3.3, "kinetic_energy_and_motion": "Nd 86%"}, {"frequency_cm-1": 101, "symmetry": "A2", "allowed_in": "neither Raman nor infrared", "gruneisen_parameter": 2.6, "slope_cm-1_per_GPa": 3.1, "kinetic_energy_and_motion": "Nd 100%"}, {"frequency_cm-1": 110, "symmetry": "T1", "allowed_in": "neither Raman nor infrared", "gruneisen_parameter": 0.9, "slope_cm-1_per_GPa": 1.2, "kinetic_energy_and_motion": "Nd 92%"}, {"frequency_cm-1": 171, "symmetry": "T2", "allowed_in": "Raman and infrared", "gruneisen_parameter": 2.1, "slope_cm-1_per_GPa": 4.3, "kinetic_energy_and_motion": "S 88%; stretches Nd–S"}, {"frequency_cm-1": 189, "symmetry": "T1", "allowed_in": "neither Raman nor infrared", "gruneisen_parameter": 1.98, "slope_cm-1_per_GPa": 4.4, "kinetic_energy_and_motion": "S 88%; stretches Nd–S"}, {"frequency_cm-1": 190, "symmetry": "T2", "allowed_in": "Raman and infrared", "gruneisen_parameter": 2.49, "slope_cm-1_per_GPa": 5.6, "kinetic_energy_and_motion": "S 69%, Nd 31%; stretches Nd–S"}, {"frequency_cm-1": 206, "symmetry": "A1", "allowed_in": "Raman", "gruneisen_parameter": 2.33, "slope_cm-1_per_GPa": 5.7, "kinetic_energy_and_motion": "S 100%; stretches Nd–S"}, {"frequency_cm-1": 212, "symmetry": "T1", "allowed_in": "neither Raman nor infrared", "gruneisen_parameter": 2.13, "slope_cm-1_per_GPa": 5.4, "kinetic_energy_and_motion": "S 93%; stretches Nd–S"}, {"frequency_cm-1": 244, "symmetry": "T2", "allowed_in": "Raman and infrared", "gruneisen_parameter": 1.55, "slope_cm-1_per_GPa": 4.5, "kinetic_energy_and_motion": "S 97%; stretches Nd–S"}, {"frequency_cm-1": 259, "symmetry": "A2", "allowed_in": "neither Raman nor infrared", "gruneisen_parameter": 1.56, "slope_cm-1_per_GPa": 4.8, "kinetic_energy_and_motion": "S 100%; stretches Nd–S"}, {"frequency_cm-1": 260, "symmetry": "E", "allowed_in": "Raman", "gruneisen_parameter": 1.61, "slope_cm-1_per_GPa": 5.0, "kinetic_energy_and_motion": "S 100%; stretches Nd–S"}, {"frequency_cm-1": 270, "symmetry": "T1", "allowed_in": "neither Raman nor infrared", "gruneisen_parameter": 1.54, "slope_cm-1_per_GPa": 4.9, "kinetic_energy_and_motion": "S 100%; stretches Nd–S"}, {"frequency_cm-1": 286, "symmetry": "E", "allowed_in": "Raman", "gruneisen_parameter": 1.37, "slope_cm-1_per_GPa": 4.7, "kinetic_energy_and_motion": "S 100%; stretches Nd–S"}], "bulk_modulus_GPa": 84}, "structure": {"cell": {"a": 8.588}, "sites": [["Nd", "12a", 0.375, 0, 0.25], ["S", "16c", 0.0739, 0.0739, 0.0739]], "relaxed_in": "r²SCAN", "starting_structure": "a calculated one from the Materials Project"}, "ground_state": {"method": "r²SCAN", "program": "our DFT code", "energy_above_hull_meV_per_atom": 39, "magnetic_order_without_4f_moments": "none"}, "notes_on_the_results": {"notes": ["The line at 23 cm⁻¹ would turn imaginary within the range of volume, so its slope holds only close to the relaxed crystal.", "If it's really a metal, free electrons largely hide the infrared lines.", "Its harmonic spectrum, by frozen waves, leaves it unsettled whether any mode is imaginary. The lowest came out at 15i cm⁻¹ at q = (1/5, 1/5, 0).", "The remaining notes are on the crystal's structure and ground state.", "Learned potentials relaxed some other structures of this formula and put them higher, and DFT didn't calculate them, so one may still be lower."]}, "run_times": {"this_property": ["Our DFT code, r²SCAN relaxation in a fixed cell, 3 runs (14 atoms, 7×7×7 k-mesh, 2 steps): 15 to 22 s each on 16 vCPUs (Intel Xeon), summing to 58 s.", "Our DFT code, r²SCAN DFPT Γ-point phonons with their ground state, 3 runs (14 atoms, 7×7×7 k-mesh): 11 to 12 min each on 16 vCPUs (Intel Xeon), summing to 35 min.", "Together these used 9.7 vCPU-hours."]}}